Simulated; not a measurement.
{"formula": "PbCrO4", "space_group": "P2_1/c", "property": "the elastic constants, and the bulk, shear and Young's moduli", "method": {"name": "small strains, starting from the crystal as relaxed in rev-vdW-DF2", "program": "VASP 6.6.1", "run_in": "rev-vdW-DF2", "as_run": ["VASP strained the relaxed crystal, in rev-vdW-DF2."], "in_general": "The cell is strained slightly along each independent direction, its atoms are relaxed, and the elastic constants are read from the stresses, in the ground state's own method and magnetic order. The moduli are Hill's means for a dense polycrystal at 0 K. They say how a perfect crystal gives at first, and nothing of when it yields or breaks. Our DFT code, VASP or ABINIT gives the forces and stresses, and our own scripts fit the constants to them. Outside our DFT code they also relax the atoms, and they correct VASP's stress for its cutoff."}, "notes": ["VASP strained the relaxed crystal, in rev-vdW-DF2."], "values": {"bulk_modulus_in_GPa": 49, "shear_modulus_in_GPa": 21, "Young's_modulus_in_GPa": 56}, "structure": {"cell": {"a": 6.825, "b": 7.463, "c": 8.751, "beta": 127.22}, "sites": [["Pb", "4e", 0.1773, 0.1437, 0.2777], ["Cr", "4e", 0.321, 0.6648, 0.2017], ["O", "4e", 0.1426, 0.6549, 0.6249], ["O", "4e", 0.1942, 0.5092, 0.2513], ["O", "4e", 0.3455, 0.5984, 0.0325], ["O", "4e", 0.396, 0.2123, 0.1116]], "relaxed_in": "rev-vdW-DF2", "starting_structure": "a measured one from the Crystallography Open Database"}, "notes_on_the_results": {"notes": ["Elastic constants in GPa (atoms relaxed under strains of about 1%, x along a and y in the plane of a and b): C₁₁ = 107, C₁₂ = 21.4, C₁₃ = 30.5, C₂₂ = 88.6, C₂₃ = 33.9, C₃₃ = 75.6, C₄₄ = 25.3, C₅₅ = 13.3, C₆₆ = 17.0, C₁₅ = 1.4, C₂₅ = −6.3, C₃₅ = −2.7, C₄₆ = −7.2.", "A polycrystal, by Hill's mean: bulk modulus 48.7 GPa, shear modulus 21.3 GPa, Young's modulus 55.8 GPa, Poisson's ratio 0.31."]}, "run_times": {"this_calculation": ["The learned potential PET-OMat, finite-difference Hessian to precondition DFT's relaxation, 9 runs (24 atoms): 10 to 13 s each on 4 vCPUs (Intel Xeon), summing to 1.8 min.", "VASP, rev-vdW-DF2 relaxation in a fixed cell for the elastic constants, 9 runs (24 atoms, 60 k-points): from 8.6 min to 21 min (both of those: 4 steps) on 32 vCPUs, summing to 2.0 h.", "Together these used 65 vCPU-hours."]}}